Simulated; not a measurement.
{"formula": "Zr2Pd2GaBi", "space_group": "I-42d", "property": "Pockels effect", "method": {"name": "r²SCAN perturbation theory for χ⁽²⁾, the Raman tensors, the Born charges and the vibrations at Γ, in a clamped cell at 0 K and at low optical frequency", "program": "The DFT code, with our own scripts for combining those by Veithen, Gonze and Ghosez's formula", "known_error": "The error of these figures isn't known, since our tests against measurement counted no such run."}, "notes": ["If spin–orbit coupling, which this response leaves out, makes the real gap narrower than r²SCAN's is without it, the electrons' response is probably larger, and if it closes or inverts the gap these values don't hold.", "The remaining notes are on the crystal's structure and ground state.", "Without spin–orbit coupling, the gap in r²SCAN of a compound of Pb, Bi or Po can be far wider than the real one, as it is in PbTe and Bi₂Te₃."], "caution": "Some of these results are doubtful; see the notes after them.", "structure": {"cell": {"a": 6.333, "c": 12.608}, "sites": [["Zr", "8c", 0, 0, 0.2434], ["Pd", "8d", 0.2371, 0.25, 0.125], ["Ga", "4a", 0, 0, 0], ["Bi", "4b", 0, 0, 0.5]], "relaxed_in": "r²SCAN", "starting_structure": "a calculated one from the Open Quantum Materials Database"}, "values": {"largest_r_pm_per_V": null, "largest_n3r_pm_per_V": null, "largest_n3r_over_the_permittivity_along_the_field_pm_per_V": null}, "ground_state": {"method": "r²SCAN", "program": "dft", "energy_above_hull_meV_per_atom": 0, "magnetic_order": "none"}, "notes_on_the_results": {"notes": ["This run failed a check, so its figures are only in these notes, as calculated, and aren't given as values. In r²SCAN the least direct gap is only 0.56 eV, under our limit of 0.7 eV, below which a response of third order depends strongly on the gap, and may not be converged.", "The electrons' response keeps r²SCAN's own gap, which is about 0.6 eV on its k-mesh, though a mesh can miss the band edges. The cell is clamped, as above its acoustic resonances, so the part that a piezoelectric strain adds is left out.", "r in pm/V, with its electrons' and its ions' parts in brackets, and x, y and z along a, b and c: r₄₁ = −2.64 (−3.07, +0.44), r₆₃ = −2.51 (−3.10, +0.59), and symmetry gives the rest.", "The largest coefficient for any polarisation of the light and direction of the field is 3.00 pm/V, for light polarised at θ = 54° from z and φ = 45° from x, and a field at θ = 57° from z and φ = 45° from x. The clamped permittivity along that field is 24.4.", "Of that coefficient, taken as positive, the electrons give +3.55 pm/V and the ions −0.56. The ions' largest parts come from the vibrations at 182 cm⁻¹ (−0.28 pm/V, with its kinetic energy 53% on Zr, 28% on Pd and 14% on Ga), 214 cm⁻¹ (−0.14 pm/V, with 70% on Zr and 19% on Pd) and 204 cm⁻¹ (−0.14 pm/V, with 53% on Pd and 39% on Zr).", "The electrons' refractive index n at low frequency is 4.492 for light polarised across c and 4.509 along it. A field E changes the refractive index n by −n³rE/2.", "The product n³r reaches 273 pm/V, for about the same light and field as r.", "The ratio of n³r to the clamped permittivity along the field reaches 11.2 pm/V, for about the same light and field as r."]}, "run_times": {"this_property": ["r²SCAN DFPT Raman tensors and χ⁽²⁾ with their ground state (12 atoms, 4×4×4 k-mesh, 8×8×8 k-mesh for the density and further k-points of its own for the field's response): 12 min on 16 vCPUs (AMD EPYC).", "r²SCAN DFPT Γ-point phonons, permittivity and Born charges with their ground state (12 atoms, 147 k-points, 8×8×8 k-mesh for the density and further k-points of its own for the field's response): 1.8 min on 16 vCPUs (AMD EPYC).", "Together these used 3.8 vCPU-hours."]}}